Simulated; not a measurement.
{"material": "amorphous Ge₁₅Te₈₅", "nominal_atomic_percent": {"Ge": 15.0, "Te": 85.0}, "how_its_cells_were_made": "A learned potential (a NEP) cooled 6 melts of about 100 atoms (starting temperature 1200 K) at 0.7 K/ps, under 0.3 GPa, and another, PET-MAD, annealed them. VASP, in r²SCAN+rVV10 without spin, then relaxed each glass's atoms and volume at 0 K. The melts were cooled under a load, which was chosen to bring six trial glasses near their measured densities. So fast a quench leaves more disorder than a real glass has, and the composition may really crystallise or unmix.", "cell": "Number 2 of 6. One cell's values scatter about the glass's.", "atoms_in_the_cell": {"Ge": 15, "Te": 85}, "structure": {"method": "A learned potential's quench, last relaxed in r²SCAN+rVV10 by our DFT code.", "cubic_cell_side_angstrom": 15.272, "positions_angstrom": {"Ge": [[3.13, 3.66, 13.71], [9.34, 8.72, 11.56], [8.27, 13.03, 11.75], [2.6, 10.5, 10.14], [6.11, 8.2, 3.04], [1.61, 10.31, 13.81], [7.33, 6.02, 10.08], [13.84, 5.71, 6.56], [10.29, 3.65, 2.69], [7.12, 11.98, 0.17], [2.4, 8.08, 1.64], [0.4, 13.25, 14.27], [2.73, 4.59, 2.1], [0.09, 5.94, 10.25], [6.59, 2.8, 10.47]], "Te": [[5.66, 13.22, 11.9], [0.85, 5.4, 7.83], [4.08, 7.71, 6.09], [14.52, 11.7, 4.76], [2.93, 1.2, 12.19], [14.76, 0.2, 10.13], [13.91, 3.71, 4.89], [9.99, 5.57, 4.35], [6.35, 9.24, 5.42], [8.08, 2.57, 1.69], [6.94, 9.83, 11.81], [6.05, 14.27, 0.76], [11.3, 10.41, 11.27], [9.29, 12.26, 14.01], [1.2, 0.61, 3.5], [11.77, 4.88, 0.92], [6.47, 4.83, 1.12], [9.63, 13.8, 5.6], [12.37, 2.1, 15.03], [10.0, 9.43, 5.9], [1.99, 0.55, 0.51], [10.3, 3.11, 13.4], [8.91, 0.25, 11.27], [7.67, 12.52, 7.04], [8.25, 4.52, 6.26], [14.3, 6.11, 13.71], [8.97, 4.13, 10.69], [3.03, 3.33, 5.8], [1.48, 6.88, 3.75], [8.2, 11.08, 2.4], [5.04, 2.16, 4.33], [11.19, 11.25, 4.27], [2.51, 5.44, 11.19], [14.27, 5.76, 2.32], [9.55, 11.92, 9.71], [2.15, 2.88, 10.1], [8.67, 8.02, 9.09], [12.46, 8.29, 13.68], [5.66, 4.64, 8.67], [2.12, 13.0, 10.82], [11.48, 1.51, 3.65], [5.68, 10.07, 14.36], [14.48, 8.44, 10.36], [0.37, 3.61, 1.11], [11.95, 0.24, 10.96], [14.77, 11.36, 12.69], [11.7, 5.92, 8.08], [0.22, 0.49, 13.2], [14.27, 13.49, 1.21], [13.96, 2.05, 7.24], [12.23, 8.95, 7.55], [13.63, 14.22, 5.47], [9.38, 2.16, 7.03], [10.19, 15.18, 1.82], [3.51, 6.34, 0.05], [4.63, 7.88, 8.78], [2.91, 8.8, 12.12], [4.15, 2.44, 0.79], [12.39, 9.5, 2.27], [6.16, 6.79, 12.31], [12.2, 13.44, 7.73], [5.78, 3.97, 12.89], [2.87, 12.48, 14.65], [10.04, 6.98, 13.37], [5.61, 15.11, 9.87], [3.53, 13.74, 8.54], [4.21, 9.9, 2.18], [0.36, 9.17, 0.5], [5.51, 13.59, 5.62], [2.74, 13.56, 3.33], [1.89, 12.11, 5.49], [11.65, 3.05, 8.54], [1.61, 1.01, 6.28], [13.62, 4.5, 11.63], [13.99, 8.1, 5.53], [7.84, 14.21, 3.12], [12.47, 14.77, 13.58], [14.57, 12.88, 9.09], [8.35, 1.25, 13.87], [12.18, 11.7, 0.68], [8.24, 8.38, 1.63], [6.28, 0.91, 6.45], [0.84, 9.51, 8.47], [4.66, 10.72, 8.59], [5.55, 5.72, 3.64]]}}, "density": {"method": "The volume that VASP's r²SCAN+rVV10 gave after the learned potential's quench.", "known_error": "It was about 4% under the measured density in 32 chalcogenide glasses and films.", "g_per_cm3": 5.56}, "thermal_conductivity": {"method": "Calculated by the harmonic theory of Allen and Feldman, in r²SCAN+rVV10 without spin, by our plane-wave PAW DFT code. That relaxed the cell's atoms again at its volume, to 0.003 eV/Å, and found its force constants by perturbation theory, at 300 eV and Γ. They were interpolated to 4×4×4 wavevectors, with the long-ranged forces of the Born charges. A mode's diffusivity sums its couplings to the others by the heat flux, and we gave that sum's delta function a Gaussian's standard deviation of 0.26 meV, which is four spacings of the lower half of the modes. The modes have Bose–Einstein statistics, and the structure is frozen at every temperature. Anharmonicity, the long free paths of sound waves, any electrons' heat and a film's interfaces are left out.", "known_error": "It usually reads low, and it failed its check on changes. For about 35 chalcogenide glasses and films at room temperature, it gave a median of about 0.75 of the measured value, and 0.6 to 1.15 for eight in ten. Most bulk selenides read about 0.7, as did Ge₂Sb₂Te₅, the best-measured film, while one laboratory's films and two Te-rich glasses mostly read high. It followed the changes among bulk Ge–Ga–Se glasses, but among like tellurides it did worse than assuming none. Other temperatures are unchecked, and many such glasses soften or crystallise below 600 K.", "cautions": ["Some of these results are doubtful; see the notes after them."], "at_300_k_w_per_m_k": 0.124, "along_x_y_and_z_at_300_k_w_per_m_k": [0.125, 0.119, 0.126], "by_temperature_w_per_m_k": {"100 K": 0.118, "150 K": 0.121, "200 K": 0.123, "250 K": 0.123, "300 K": 0.124, "400 K": 0.124, "500 K": 0.124, "600 K": 0.124}, "notes_on_the_results": {"cautions": ["In this cell, some interpolated modes away from Γ are imaginary, and are left out."]}}, "dielectric_response": {"method": "Perturbation theory in r²SCAN+rVV10 by our DFT code, on one shifted k-point, with the ions' part from the harmonic modes at Γ. One soft mode can dominate that part in a cell.", "known_error": "These weren't checked against measurements, and defect levels in a quenched cell's gap can inflate them. In 99 chalcogenide cells the electronic constant was a median 6% above that of a method in VASP, and the static one 9%. In this cell, the program warned that the k-points may be too few for this response.", "electronic_dielectric_constant": 19.7, "static_dielectric_constant": 37.4, "mean_born_charges_e": {"Ge": 2.29, "Te": -0.4}}, "run_times": ["r²SCAN+rVV10 relaxation, perturbation theory with a field and Allen–Feldman sums in our DFT code (100 atoms): 3,880 s on 16 vCPUs (AMD EPYC)."]}